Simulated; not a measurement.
{"formula": "InGaN2", "space_group": "Pmc2_1", "property": "lattice thermal conductivity", "of": {"temperature_K": 300}, "method": {"name": "the phonons' Boltzmann equation with three-phonon, four-phonon and isotope scattering, and wave-like tunnelling between branches, on forces from r²SCAN", "program": "The DFT code, phono3py 4.13 and FourPhonon 1.3, with our own scripts for the force constants", "known_error": "In our test of r²SCAN near 300 K on 44 crystals that are bonded in three dimensions, it lay typically 13% above single crystals' measured values and 50% above polycrystals', and one in ten was off by a factor of 2."}, "notes": ["The conductivity is the ordered model's. Scattering by disorder is left out, so the disordered alloy's may be several times lower, above all where it mixes unlike masses.", "The conductivity is a mean over directions, for the perfect lattice as it is at 0 K, whether or not that survives to this temperature.", "The force constants were fitted to the forces in 178 randomly displaced supercells, with Born charges found by perturbation theory with r²SCAN.", "The strongest bonds set the cubic forces' share, which says little of a loosely held atom.", "The carriers' medians are weighted by the heat that each mode carries, and that of the free path needn't be the product of the other two. These medians follow whichever modes still carry the heat, so more scattering can raise them.", "Branches are counted from the lowest at each wavevector.", "The phonons' mesh has 1,377 wavevectors, and a listed mode's share of the heat is that of all its equivalent wavevectors together. The modes nearest Γ also stand for the longer waves that the mesh misses, so their shares, and those of the lowest frequencies, depend on the mesh.", "The grains' walls are taken to scatter every phonon.", "Wavevectors q are in the reciprocal axes of the conventional cell."], "values": {"conductivity_W_per_m_K": 73, "conductivity_by_axis_W_per_m_K": {"a": 87, "b": 63, "c": 70}, "isotopically_pure_conductivity_W_per_m_K": 77, "conductivity_in_100_nm_grains_W_per_m_K": 25, "lattice_thermal_diffusivity_mm2_per_s": 32, "isochoric_heat_capacity_MJ_per_m3_K": 2.31, "heat_carriers": {"median_free_path_nm": 270, "median_speed_km_per_s": 3.1, "median_lifetime_ps": 85, "percent_of_heat_capacity_that_carries_half_the_heat": 1.7}, "frequency_below_which_heat_is_carried_cm-1": {"50%": 80, "90%": 187}, "percent_of_heat_by_frequency_cm-1": {"0 to 25": 6, "25 to 50": 17, "50 to 75": 24, "75 to 100": 17, "100 to 125": 9, "125 to 150": 9, "150 to 175": 6, "175 to 200": 6, "200 to 225": 4, "over 225": 3}, "percent_of_heat_by_branch": {"1": 23, "2": 22, "3": 25, "4": 6, "5": 4, "6": 4, "7 to 24": 18}, "modes_that_carry_the_most_heat": [{"branch": 3, "at": "q = (1/17, 1/9, 1/9)", "equivalent_wavevectors": 8, "frequency_cm-1": 68, "speed_km_per_s": 5.9, "lifetime_ps": 170, "percent_of_heat": 2.7}, {"branch": 3, "at": "q = (0, 1/9, 1/9)", "equivalent_wavevectors": 4, "frequency_cm-1": 59, "speed_km_per_s": 6.2, "lifetime_ps": 220, "percent_of_heat": 2.1}, {"branch": 3, "at": "q = (0, 1/9, 0)", "equivalent_wavevectors": 2, "frequency_cm-1": 41, "speed_km_per_s": 6.3, "lifetime_ps": 340, "percent_of_heat": 2.0}, {"branch": 3, "at": "q = (1/17, 1/9, 0)", "equivalent_wavevectors": 4, "frequency_cm-1": 54, "speed_km_per_s": 6.0, "lifetime_ps": 220, "percent_of_heat": 1.9}, {"branch": 3, "at": "q = (1/17, 0, 1/9)", "equivalent_wavevectors": 4, "frequency_cm-1": 55, "speed_km_per_s": 6.0, "lifetime_ps": 210, "percent_of_heat": 1.9}, {"branch": 3, "at": "q = (1/17, 0, 0)", "equivalent_wavevectors": 2, "frequency_cm-1": 38, "speed_km_per_s": 6.2, "lifetime_ps": 330, "percent_of_heat": 1.7}, {"branch": 3, "at": "q = (0, 0, 1/9)", "equivalent_wavevectors": 2, "frequency_cm-1": 48, "speed_km_per_s": 6.9, "lifetime_ps": 220, "percent_of_heat": 1.6}, {"branch": 1, "at": "q = (0, 0, 1/9)", "equivalent_wavevectors": 2, "frequency_cm-1": 21, "speed_km_per_s": 3.1, "lifetime_ps": 880, "percent_of_heat": 1.3}], "heat_capacity_weighted_anharmonic_linewidth_percent_of_frequency": 0.27, "cubic_forces_at_classical_thermal_displacements_percent_of_harmonic": 15, "four_phonon_percent_of_heat_carrying_phonons_scattering": 5, "tunnelling_percent_of_conductivity": 0}, "structure": {"cell": {"a": 3.344, "b": 5.855, "c": 5.452}, "sites": [["In", "2a", 0, 0.1736, 0], ["Ga", "2b", 0.5, 0.3394, 0.499], ["N", "2a", 0, 0.1838, 0.6014], ["N", "2b", 0.5, 0.3573, 0.1423]], "relaxed_in": "r²SCAN", "starting_structure": "an ordered model of a disordered alloy, made by putting other elements into a structure from the Materials Project or the Crystallography Open Database and relaxing it with the learned potential PET-OMat"}, "ground_state": {"method": "r²SCAN", "program": "dft", "energy_above_hull_meV_per_atom": 33, "magnetic_order": "none"}, "notes_on_the_results": {"notes": ["The conductivity would be 5% higher without four-phonon scattering, and 3% lower in the relaxation-time approximation.", "Our own correction for the longest sound waves, which phono3py's mesh samples poorly, gives 10% of the conductivity.", "A separate calculation of its harmonic spectrum, by frozen waves, found no imaginary mode at its own wavevectors.", "The remaining notes are on the crystal's structure and ground state.", "At its size, the gap in r²SCAN is typically 20 to 40% too narrow, by our tests, and can be under half the real one."]}, "run_times": {"this_property": ["Drawing of randomly displaced supercells: 1 s on 4 vCPUs (Intel Xeon).", "r²SCAN single point, 170 runs: from 8 s (24 atoms, 18 k-points) to 23 s (32 atoms, 20 k-points) on 4 vCPUs (AMD EPYC), summing to 42 min.", "r²SCAN single point, 12 runs: from 6 s (24 atoms, 48 k-points) to 12 s (40 atoms, 3×3×3 k-mesh) on 16 vCPUs (AMD EPYC), summing to 1.8 min.", "r²SCAN DFPT permittivity and Born charges with their ground state (8 atoms, 224 k-points, further k-points of its own for the field's response): 18 s on 16 vCPUs (AMD EPYC).", "phono3py and FourPhonon, phonon Boltzmann transport with three-phonon scattering and randomly sampled four-phonon processes, after a fit of force constants to given forces (8 atoms, 1,377 three-phonon q-points): 3.6 min on 16 vCPUs (AMD EPYC).", "Together these used 4.4 vCPU-hours."]}}